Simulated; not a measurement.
{"formula": "CaB2C6", "space_group": "Fmm2", "property": "second-order optical susceptibility", "method": {"name": "r²SCAN perturbation theory to third order, for the electrons at low frequency with the ions held", "program": "The DFT code, with our own scripts for the figures over directions", "known_error": "In our tests on CdTe, ZnGeP₂, GaAs and ZnO, whose gaps in r²SCAN are under 1.5 eV, the largest entries were 1.2, 1.2, 1.35 and 3.2 times those measured with infrared light (ZnO's by Zu et al., arXiv:2304.14532), and a smaller entry was far rougher."}, "notes": ["The response has local fields but no excitons, and keeps r²SCAN's own gap, which is about 1.0 eV on its k-mesh, though a mesh can miss the band edges.", "d is half of χ⁽²⁾, in Voigt's notation with x, y and z along a, b and c. Symmetry, and Kleinman's at low frequency, gives the entries that aren't listed, and all change sign in the inverted crystal.", "A powder's d is Kurtz and Perry's root mean square over orientations, which ignores phase matching. The largest d is a size, without its sign."], "structure": {"cell": {"a": 5.145, "b": 8.849, "c": 9.01}, "sites": [["Ca", "4a", 0, 0, 0], ["B", "8c", 0, 0.2422, 0.336], ["C", "8b", 0.25, 0.25, 0.0841], ["C", "8b", 0.25, 0.25, 0.4234], ["C", "8c", 0, 0.2483, 0.1648]], "relaxed_in": "r²SCAN", "starting_structure": "a calculated one from the Materials Project"}, "values": {"powder_d_pm_per_V": 357, "largest_d_with_pump_and_harmonic_polarised_alike_pm_per_V": 551, "light_polarised_for_that_d": "along c", "d_pm_per_V": {"d33": -551, "d31": 504, "d32": -4.13}, "refractive_indices_for_light_polarised": {"along a": 3.74, "along b": 1.876, "along c": 3.587}, "miller_ratio_pm_per_V": 0.469}, "ground_state": {"method": "r²SCAN", "program": "dft", "energy_above_hull_meV_per_atom": 42, "magnetic_order": "none"}, "notes_on_the_results": {"notes": ["Miller's ratio is the powder's d over the cube of the mean linear susceptibility. The run bounds its own numerical error at 0.87 pm/V in an entry of d.", "The remaining notes are on the crystal's structure and ground state.", "At its size, the gap in r²SCAN is typically 20 to 40% too narrow, by our tests, and can be under half the real one."]}, "run_times": {"this_property": ["r²SCAN DFPT Raman tensors and χ⁽²⁾ with their ground state (9 atoms, 5×5×5 k-mesh, 10×10×10 k-mesh for the density and further k-points of its own for the field's response): 9.6 min on 16 vCPUs (Intel Xeon)."]}}